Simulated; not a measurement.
{"formula": "CuGaS1.792Se0.208", "space_group": "I-42d", "property": "random alloy", "of": {"alloy": "CuGa(S1-xSex)2", "x": 0.104}, "method": {"name": "r²SCAN on a special quasirandom cell of 96 atoms, at 0 K and without the entropy of mixing; the gap is HSE06's without spin–orbit coupling, self-consistent on one k-point, plus what a dense mesh adds in the end members, and with degenerate band edges averaged", "program": "The DFT code, and icet 4.0 for the arrangement", "known_error": "In our tests on 14 alloys of tetrahedral semiconductors, the gap (with spin–orbit coupling, where that was calculated) was on average 0.2 eV narrower than the measured one (mostly at low temperature); outside the nitrides the bowing was on average 0.1 eV off, and usually too small; and six alloys' interaction parameters lay on average 0.03 eV from those fitted to phase diagrams, usually above."}, "notes": ["The distances are means over each shared site's 4 nearest atoms.", "Our list of phases has no other structure of this formula, so none was compared."], "values": {"band_gap_eV": 2.05, "band_gap_with_spin_orbit_eV": 2.04, "gap_type": "direct", "valence_top_at": "Γ", "conduction_bottom_at": "Γ", "bowing_at_this_x_eV": 0.15, "end_members_gaps_in_this_structure_eV": {"CuGaS2": 2.15, "CuGaSe2": 1.35}, "mixing_energy_meV_per_atom": 3.0, "interaction_parameter_eV_per_shared_site": 0.065, "formation_energy_eV_per_atom": -0.695, "density_g_per_cm3": 4.55, "volume_Å3_per_atom": 18.9, "volume_above_vegards_law_percent": 0.0, "mean_nearest_neighbour_distances_Å": {"Cu–S": 2.29, "Cu–Se": 2.42, "Ga–S": 2.3, "Ga–Se": 2.39}}, "structure": {"cell": {"a": 5.348, "c": 10.572}, "sites": [["Cu", "4a", 0, 0, 0], ["Ga", "4b", 0, 0, 0.5], [{"S": 0.896, "Se": 0.104}, "8d", 0.2496, 0.25, 0.125]], "relaxed_in": "r²SCAN", "starting_structure": "one between the relaxed CuGaS2 and CuGaSe2, both begun in the structure of CuGaS2, which is a measured one from the Crystallography Open Database"}, "ground_state": {"method": "r²SCAN", "program": "dft", "energy_above_hull_meV_per_atom": 3}, "notes_on_the_results": {"notes": ["The structure is the supercell's average, in CuGaS2's symmetry, and the atoms lie up to 0.17 Å from its sites. A learned potential took the relaxation's first steps, and DFT finished it.", "The formation energy is relative to fcc Cu, α-Ga, orthorhombic S₈ and trigonal Se."]}, "run_times": {"this_property": ["r²SCAN single point, 7 runs (8 atoms): from 7 s to 15 s (both of those: 75 k-points, spin-polarised) on 4 vCPUs, summing to 83 s.", "r²SCAN relaxation, 2 runs (8 atoms): 6 s (75 k-points, 4 steps) and 14 s (5×5×5 k-mesh, 5 steps) on 4 vCPUs (AMD EPYC).", "r²SCAN relaxation (96 atoms, 2×2×2 k-mesh, 4 steps): 1.9 min on 16 vCPUs (AMD EPYC).", "r²SCAN single point with band energies, 6 runs (8 atoms): from 4 s (75 k-points, bands at 3 k-points) to 24 s (147 k-points, bands at 90 k-points) on 4 vCPUs (AMD EPYC), summing to 65 s.", "r²SCAN single point with band energies (96 atoms, 1 k-point, bands at 1 k-point): 25 s on 16 vCPUs (AMD EPYC).", "The learned potential PET-MAD, first guess at the structure, which DFT may not use (8 atoms): 12 s on 4 vCPUs (AMD EPYC).", "The learned potential PET-MAD, relaxations of the shaken end members, with the choice of their supercell (96 atoms): 60 s on 4 vCPUs (AMD EPYC).", "HSE06 single point with band energies, 4 runs (8 atoms, bands at 1 k-point): from 22 s (12 k-points) to 44 s (5×5×5 k-mesh) on 16 vCPUs (AMD EPYC), summing to 2.0 min.", "icet and the learned potential PET-MAD, search for a special quasirandom structure, and its relaxation to start DFT from (96 atoms): 47 s on 4 vCPUs (AMD EPYC).", "r²SCAN+SOC single point with band energies, 2 runs (8 atoms, 12 k-points, bands at 1 k-point): 14 to 19 s each on 4 vCPUs (AMD EPYC).", "HSE06 single point with unfolded bands (96 atoms, 1 k-point, bands at 1 k-point): 22 min on 16 vCPUs (AMD EPYC).", "Together these used 7.2 vCPU-hours.", "Its runs, timed or not, include those on its pure end members."]}}